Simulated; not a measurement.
{"step": "Al(CH3CH(CH3)O)(C2H5)* → Al(C2H5)* + CH3CH(CH3)O*", "face": "Al₃Ti(110)", "about": "Part of a network of reactions for the thermal atomic layer deposition of Al3Ti on itself. The slab was cut from the crystal at rev-vdW-DF2's lattice (a = 3.833, c = 8.610 Å), and is 8.1 Å thick, with its lowest 57% of atoms held and Al outermost. In rev-vdW-DF2 it had the lowest surface energy of 23 endings of 9 low-index faces that aren't polar, each in its smallest cell, at chemical potentials midway between those of the film's equilibria with its two neighbouring solids. In rev-vdW-DF2's tests of this slab with Cl, CO and an adatom, a finer k-mesh than the energies' moved an energy of adsorption by up to 0.03 eV (1.9%), a wider cell (where the site was the same) by 0.007 eV (0.5%), and more held layers by 0.07 eV (4.5%), where the percentages are of those energies' mean size.", "method": "Plane-wave PAW DFT in our DFT code. rev-vdW-DF2 made the structures and vibrations, from starts that learned potentials proposed, and r²SCAN+rVV10, optB88-vdW and RPBE are single points on those structures. optB88-vdW is close kin to rev-vdW-DF2, so their agreement shows little, and RPBE has no dispersion, so it binds large fragments too weakly. A star marks what is adsorbed. Each fragment is alone in its cell on a clean face, where a film that grows is crowded and rough. Energies are electronic, with no zero-point energy unless they say so. The slab is Al66Ti18, with its lowest 48 atoms held, in a cell of 1.40 nm² by 25 Å, with a dipole correction. Its k-mesh is 2×2 shifted for structures and 3×3 shifted for energies, which are extrapolated from a Gaussian smearing of 0.2 eV. Each energy had a search for lower electronic states. rev-vdW-DF2's also tested for a magnet, and the other methods have spin only where it found one. Wavenumbers are with the slab held still, so by the reduced mass the stretch of a bond to one of its atoms is too low, by up to about half where that atom is much the lighter. Reactants and products are each at their lowest found, and apart, from runs that aren't among those timed here. Atoms count as bonded within 1.22 times the sum of their covalent radii plus 0.1 Å, and hollows of different stacking aren't told apart.", "search": "The learned potential PET-MAD began 18 scans and 40 guesses with the bonds half made, and refined the lowest, which it also tried at 24 other places. Another learned potential climbed from 32 copies of the lowest tops. DFT tried 3 of the lowest paths, and a lower one may exist. Moves between sites and conformers are taken to be faster than the step. One calculator jumped between all these structures, which is the likely cause of any warning on its trajectory's energy.", "known_errors": ["Against 15 barriers of small molecules on Ru, Rh, Ir and NiAl, derived from measurements (three are those of functionals that match molecular beams, one of them RPBE), the mean absolute error was 0.41 eV (46% of the mean size) in rev-vdW-DF2, 0.50 (55%) in r²SCAN+rVV10, 0.35 (39%) in optB88-vdW and 0.16 (18%) in RPBE. On average rev-vdW-DF2 put the 7 from the gas 0.56 eV (77%) too low, the 5 splittings on the surface 0.29 eV (31%) too low and the 3 recombinations 0.28 eV (22%) too high. In rev-vdW-DF2, 29 differences between them of over 0.2 eV (0.87 on average) were 58% off, and 86% had the right sign. So rev-vdW-DF2 missed our pass mark (0.2 eV and 25%, with differences under 50% off and 85% right in sign). RPBE met it. Trends between faces are barely tested. No measured case had a halogen, a precursor or a large ligand, or was on Mo or a silicide.", "In all 26 whole reactions that were checked against tabulated enthalpies (of metal halides, carbonyls and RuO₄), all four methods put the way from the gaseous precursor to the film too far uphill, by a mean 1.6 to 1.9 eV a molecule (47% to 57% of the mean size). Their spread doesn't show this error, and how it's shared among the steps is unknown.", "A random 162 steps were searched again on PET-MAD alone, about three times as hard and from another seed. In rev-vdW-DF2 its top was over 0.1 eV lower (about 14% of a typical barrier) in 24, and that much higher in 11. Only 10 of the lower ones were converged saddles that lead to the products, and those were at most 0.5 eV lower.", "As a test of the program alone, VASP made r²SCAN+rVV10 single points on the same structures for 1099 steps of smaller fragments without spin. Its barriers differed from our DFT code's by a mean 0.004 eV (0.6% of their mean size), and by at most 0.03."], "outcome": "The top is a saddle that was converged on DFT's forces, with a negative curvature along its mode. DFT relaxations from its two sides gave the structures before and after it. Those could stop at 0.05 eV/Å, so either may be a shelf and no true minimum. The Al–O distance is already 2.54 Å in the minimum before this saddle, which is past what counts as a bond. DFT also followed that first stretch, and its top lies 0.17 eV lower in rev-vdW-DF2, though that is no converged saddle.", "top_above_the_reactants_eV": {"rev-vdW-DF2": 0.51, "r²SCAN+rVV10": 0.57, "optB88-vdW": 0.53, "RPBE": 0.57, "range": "0.06 eV, 11% of their mean size (0.06 eV without RPBE)"}, "reaction_energy_eV": {"rev-vdW-DF2": 0.39, "r²SCAN+rVV10": 0.4, "optB88-vdW": 0.43, "RPBE": 0.27, "range": "0.16 eV, 43% of their mean size (0.04 eV without RPBE)", "signs": "agree"}, "rates": {"about": "By transition-state theory, at kT/h over the highest in free energy of the top and the two sides, with no tunnelling, diffusion or count of equivalent paths. Where two fragments meet, a constant is per site, and is to be multiplied by both coverages. The adsorbate's atoms vibrate harmonically on a rigid slab, with imaginary modes and those under 50 cm⁻¹ raised to that, which understates the entropy of what is loosely bound.", "°C": [200, 300, 400], "forward": {"rev-vdW-DF2_zero_point_change_to_the_top_eV": -0.02, "rev-vdW-DF2_prefactor_over_the_top_at_300_°C_per_s": "2.4e+12", "log10_rate_constant_per_s": {"rev-vdW-DF2": [7.2, 8.1, 8.8], "r²SCAN+rVV10": [6.6, 7.6, 8.3], "optB88-vdW": [6.9, 7.9, 8.6], "RPBE": [6.5, 7.5, 8.3], "range": [0.7, 0.6, 0.5], "range_without_RPBE": [0.6, 0.5, 0.5]}}, "backward": {"rev-vdW-DF2_zero_point_change_to_the_top_eV": 0.0, "rev-vdW-DF2_prefactor_over_the_top_at_300_°C_per_s": "5.1e+11", "log10_rate_constant_per_s": {"rev-vdW-DF2": [10.5, 10.7, 10.9], "r²SCAN+rVV10": [10.0, 10.3, 10.5], "optB88-vdW": [10.7, 10.8, 11.0], "RPBE": [8.5, 9.0, 9.4], "range": [2.2, 1.8, 1.6], "range_without_RPBE": [0.7, 0.5, 0.5]}}}, "in_rev-vdW-DF2": {"apart": {"Al(CH3CH(CH3)O)(C2H5)*": "Al to 4 Al and 1 Ti; O to 1 Al", "Al(C2H5)*": "Al to 4 Al and 1 Ti", "CH3CH(CH3)O*": "O to 2 Al"}, "along_the_path": {"before": {"eV_against_the_top_on_the_structures_mesh": -0.17, "parting_Al1–O19_Å": 2.54, "bonded": "Al to 4 Al and 1 Ti; O to 2 Al"}, "top": {"eV_against_the_top_on_the_structures_mesh": 0.0, "parting_Al1–O19_Å": 3.17, "bonded": "Al to 3 Al and 1 Ti; O to 2 Al"}, "after": {"eV_against_the_top_on_the_structures_mesh": -0.07, "parting_Al1–O19_Å": 3.95, "bonded": "Al to 5 Al and 1 Ti; O to 2 Al"}}, "at_the_top": {"bonds_to_the_slab_Å": {"Al1–Al(s)": [2.6, 2.64, 2.67], "Al1–Ti(s)": [2.85], "O19–Al(s)": [1.9, 1.94]}, "own_bonds_Å": {"Al1–C2": 2.0, "C2–C5": 1.53, "C9–C13": 1.52, "C13–C15": 1.52, "C13–O19": 1.47}, "bader_charge_e": -1.24, "bader_charges_e": {"Al1": 0.45, "C2": -0.65, "C5": 0.03, "C9": 0.01, "C13": 0.43, "C15": 0.02, "O19": -1.45}, "work_function_eV": {"clean": 4.3, "with_it": 3.88}, "d_band_centre_of_the_bonded_atoms_when_clean_eV": 1.23, "largest_move_of_a_slab_atom_Å": 0.27, "wavenumbers_cm-1": "40 45 50 62 73 88 113 174 180 195 216 217 226 240 273 274 393 499 514 562 588 790 895 895 902 918 928 986 1078 1130 1151 1152 1208 1298 1315 1349 1359 1365 1394 1425 1428 1438 1440 1447 1450 2837 2909 2914 2931 2937 2950 2969 2984 2999 3001 3011 3017", "structure_Å": "Al1 0.00 0.00 1.13; C2 -0.49 -0.05 3.06; H3 0.33 0.47 3.58; H4 -0.42 -1.11 3.37; C5 -1.85 0.54 3.46; H6 -2.68 0.01 2.96; H7 -2.02 0.47 4.55; H8 -1.93 1.60 3.18; C9 0.57 3.78 3.22; H10 0.33 2.85 3.74; H11 0.64 4.59 3.96; H12 -0.25 4.03 2.53; C13 1.88 3.65 2.47; H14 2.11 4.60 1.95; C15 3.05 3.28 3.37; H16 3.19 4.05 4.14; H17 3.98 3.21 2.79; H18 2.86 2.32 3.86; O19 1.75 2.62 1.43; Ti(s) 1.60 0.02 -1.22; Al(s) -1.13 -0.01 -1.30; Al(s) 0.29 -2.30 -0.05; Al(s) 0.33 2.42 0.13; Al(s) 3.05 2.22 0.10"}}, "doubts": ["Some of these results are doubtful; see the notes after them."], "notes_on_the_results": {"doubts": ["On a rigid slab the saddle has no imaginary mode, so its lowest one is left out of the rates."]}, "run_times": ["a search for a fragment's poses with the learned potential PET-MAD (103 atoms): 830 s on 16 vCPUs (Intel Xeon).", "a search for a step's saddles with the learned potential PET-MAD (103 atoms): 719 s on 16 vCPUs (AMD EPYC).", "rev-vdW-DF2 search for a saddle and its ends in our DFT code, with the learned potential PET-MAD choosing the steps, 2 runs (103 atoms): 619 to 1,107 s each on 16 vCPUs (AMD EPYC).", "rev-vdW-DF2 relaxation of a slab in our DFT code (84 atoms): 22 s on 16 vCPUs (AMD EPYC).", "rev-vdW-DF2 single point on a slab in our DFT code, with a search for lower electronic states, 3 runs (84 to 103 atoms): 16 to 430 s each on 16 vCPUs (AMD EPYC, Intel Xeon).", "r²SCAN+rVV10 single point on a slab in our DFT code, with a search for lower electronic states, 2 runs (84 to 103 atoms): 87 to 334 s each on 16 vCPUs (AMD EPYC).", "optB88-vdW single point on a slab in our DFT code, with a search for lower electronic states, 2 runs (84 to 103 atoms): 23 to 54 s each on 16 vCPUs (AMD EPYC, Intel Xeon).", "RPBE single point on a slab in our DFT code, with a search for lower electronic states, 2 runs (84 to 103 atoms): 21 to 31 s each on 16 vCPUs (AMD EPYC).", "searches for saddles and their ends with a learned potential, and not DFT (103 atoms): 8 s on one shared H100.", "rev-vdW-DF2 force constants of an adsorbate by finite differences in our DFT code, 4 runs (103 atoms): 315 to 996 s each on 16 vCPUs (AMD EPYC, Intel Xeon)."]}